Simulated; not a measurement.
{"formula": "Cs2KSn2Br7", "space_group": "I4/mmm", "property": "Mössbauer parameters", "of": {"nucleus": "119Sn"}, "method": {"name": "r²SCAN+rVV10", "program": "our DFT code", "known_error": "In our tests its isomer shifts missed 27 measured ones by 0.12 mm/s on average, and its splittings were typically a quarter off, and too large for tin(II)."}, "notes": ["The parameters are for atoms at rest. Velocities are for the γ ray of 23.87 keV. The splitting has the sign of eQVzz, for the excited level's tabulated quadrupole moment Q of −132 mb (Stone, IAEA, INDC(NDS)-0833, 2021).", "The isomer shift is against CaSnO₃ or SnO₂, from the density at the nucleus by a straight line that is fitted to the measured shifts of 27 sites. How well it ranks similar crystals hasn't been tested.", "Spin–orbit coupling is left out, which can move the gradients at and beside Sn. In our tests it moved some heavy elements' by next to nothing, and Bi's in Bi₂Se₃ by over half.", "The remaining notes are on the crystal's structure and ground state.", "With spin–orbit coupling a gap in r²SCAN+rVV10 is usually too narrow, so it needn't be nearer the real one than the gap without."], "caution": "The crystal's structure or ground state is in some doubt; see the notes after the results.", "values": {"sites": {"Sn": {"isomer_shift_mm_per_s": 4.06, "quadrupole_splitting_mm_per_s": 0.04, "Vzz_1e21_V_per_m2": -0.47, "asymmetry": 0, "Vzz_axis": "along c (towards a neighbouring Br)"}}}, "structure": {"cell": {"a": 5.748, "c": 29.117}, "sites": [["Cs", "4e", 0, 0, 0.1787], ["K", "2a", 0, 0, 0], ["Sn", "4e", 0, 0, 0.4001], ["Br", "2b", 0, 0, 0.5], ["Br", "4e", 0, 0, 0.3003], ["Br", "8g", 0, 0.5, 0.0932]], "relaxed_in": "r²SCAN+rVV10", "starting_structure": "a calculated one from the Alexandria database"}, "ground_state": {"method": "r²SCAN+rVV10", "program": "our DFT code", "energy_above_hull_meV_per_atom": 53, "magnetic_order": "none"}, "repeats": [{"of": "a Mössbauer calculation", "report": ["Mössbauer parameters of ¹¹⁹Sn, by VASP in r²SCAN+rVV10, for the crystal at rest and without moments. Every atom is held where it was in our DFT code's calculation of the quadrupole splitting.", "Sn: quadrupole splitting 0.00 mm/s, from Vzz = −0.046 along c (towards a neighbouring Br) and η = 0.", "Vzz is in 10²¹ V/m², and the splitting is for Q = −132 mb.", "Spin–orbit coupling is left out, which can move the gradients at and beside Sn.", "By ABINIT in r²SCAN, with every atom held where it was in our DFT code's calculation, the isomer shift of ¹¹⁹Sn is +4.07 mm/s at Sn. ABINIT freezes the core electrons, so it has a straight-line calibration of its own, which misses 27 measured sites by 0.12 mm/s on average.", "ABINIT's shift is for our DFT code's structure, and comes from a line of its own, fitted to nearly the same measured crystals. It leaves out the dispersion correction. The number of sites follows from the structure, which the repeat holds, so it isn't checked."]}], "notes_on_the_results": {"notes": ["By Löwdin's projections, Sn's valence shell holds 1.90 s and 1.56 p electrons, of which the p orbital along the axis of Vzz holds 0.52 electrons, and the two across it 0.52 each on average. These counts move charge from anions to cations, so they compare only between sites with like neighbours, and to about 0.03 electron. In our tests an imbalance of under 0.2 electron followed the gradient poorly. In a few test crystals an s electron was worth about +3.6 mm/s of shift, and a p electron −0.4.", "The remaining notes are on the crystal's structure and ground state.", "At its size, the gap in r²SCAN+rVV10 is typically 20 to 40% too narrow, by our tests, and can be under half the real one."]}, "run_times": {"this_property": ["Our DFT code, r²SCAN+rVV10 single point with electric field gradients (12 atoms, 100 k-points): 22 s on 4 vCPUs (Intel Xeon).", "Our DFT code, r²SCAN+rVV10 single point (12 atoms, 100 k-points): 32 s on 4 vCPUs (Intel Xeon).", "Together these used 3.6 vCPU-minutes."]}}